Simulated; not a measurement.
{"property": "capture of carriers at a defect's level", "host": "monoclinic HfO₂", "formula": "HfO2", "space_group": "P2_1/c", "defect": "Sn on a site of Hf next to Ti on a site of Hf", "symbol": "Sn_Hf–Ti_Hf", "level": "(0/-1)", "series": ["Capture at the levels of Sn_Hf–Ti_Hf in monoclinic HfO₂", "Capture at the (0/-1) level of Sn_Hf in monoclinic HfO₂, alone and with a neighbouring defect", "Capture at the (0/-1) level of Ti_Hf in monoclinic HfO₂, alone and with a neighbouring defect"], "method": "Every value is calculated by DFT, and not measured, in our plane-wave PAW DFT code. Each is under its method's name: the screened hybrid HSE06; DD-r²SCAN, which is r²SCAN with a share of 1/ε∞ = 0.22 of unscreened exact exchange; the middle-range hybrid HISS; or plain r²SCAN, whose gap is too narrow. The cell has 144 sites, on r²SCAN's lattice, with one mean-value k-point and smooth cutoffs centred on 510 eV (HSE06 and HISS) and 540 eV (DD-r²SCAN and r²SCAN). Each charge's start came from a search of many sites, shapes and spins in r²SCAN and HSE06, on an earlier build. HSE06 relaxed those starts. To find two states that a downhill path joins, one charge's structure is then given the other charge and relaxed. Each method relaxed both states at those spins, and followed each along the line through the minima, with closed shells kept unpolarised. Lower electronic states were searched for at both minima's structures, and not at the other points. The points take a looser SCF tolerance than the default, which moved a test's energy by under 0.2 meV. Where the carrier leaves its orbital on the defect, the difference of the two curves is extended as a straight line. Levels have Kumagai and Oba's correction (Phys. Rev. B 89, 195205), and count from that method's own band edges. The ions beyond the cell are added, as a second vibration that a point charge displaces, to the relaxation energies, Huang–Rhys factors, light, barriers and cross-sections. Cross-sections follow Alkauskas, Yan and Van de Walle (Phys. Rev. B 90, 075202), on each method's anharmonic curves. All take HSE06's electron–phonon coupling with the bands within 26 meV of the edge, uncorrected for the cell's charge, and a point charge's Sommerfeld factor at HSE06's harmonic mean mass. That analysis is by our own code. There is no spin–orbit coupling, dispersion term, vibrational entropy or narrowing of the gap by vibrations.", "lab_check": {"result": "This kind missed most of the marks that were set before it was compared with measurements. Only its levels passed. The figures are HSE06's, mostly for Si, Ge and GaN, and no gate oxide or silicon nitride was checked.", "levels": "Passed in HSE06 and DD-r²SCAN, and missed in the other two. 55 of 57 were found, and missed by 0.13 eV on average (10% of the gap), and by up to 0.67. DD-r²SCAN's missed by 0.13, HISS's by 0.18 and r²SCAN's by 0.28. Differences within a host missed by 0.14 eV, which is 90% of their mean size, though those over 0.2 eV had the right sign in 93% of pairs. The only three in oxides (Ga₂O₃ and ZnO) were all about 0.4 eV too shallow (34 to 71% of their depth). HSE06's gaps of GaN and AlN are 8% too narrow, and the other hybrids' 5 to 16% too wide. Oxides' gaps may be further off.", "relaxation_energies": "Missed. 20 were too large by 0.17 eV on average (53% of the measured mean), as an offset and not a factor, and the other hybrids' were larger still. In GaN about 0.07 eV of that comes from how the measured ones are defined. Changes within a host were good to 28%, and those over 0.1 eV had the right sign in 96% of pairs. Ten phonon energies were 37% too low, largely as they leave out the ions beyond the cell.", "light": "Missed. All 16 energies were too low, by 0.45 eV on average (17%; DD-r²SCAN's missed by 12% and HISS's by 11%) and by up to 1.3 in ZnO, though changes over 0.2 eV within a host all had the right sign. Ten widths in GaN were within 11% on average, but their order was unreliable.", "cross_sections": "Missed badly. 30 of 44 got a value. The 16 that release under three times their relaxation energy were off by a median factor of 10, and by up to 10⁵. The other 14 were off by a median factor of about 6,000, and by up to 10¹⁰ or more, nearly all too low, as were all 7 at attractive centres.", "barriers": "Missed. The cross-sections' own had a value for only 11, which missed by 0.02 eV on average, or as much as their size. Of the 16 classical barriers on the curves, 8 were under 0.1 eV, and the rest were 0.12 to 2.3 eV. So a high barrier or a small cross-section here doesn't show that the real capture is slow."}, "known_error": "A random sample, of 69 levels of 25 defects, was repeated in HSE06 in a cell about twice as large, at one k-point. In gaps over 2 eV the levels moved by 0.3% of the gap on average, the relaxation energies by 1.5% of their mean and the barriers by 5% of theirs. In narrower gaps those were 1.3%, 7% and 27%, the last mostly in a few cases. Cross-sections typically moved under twofold, but at worst by over 10⁵ (in Ge). By the later, fuller set of those repeats, about one in nine distances between the minima, and one in seven Huang–Rhys factors, moved by 10% or more. Searching 26 crossings in all coordinates changed their barriers by about 20% of their mean, and lowered 5 by over 0.1 eV. In a small cell, VASP's HSE06 repeated 172 sums of the two relaxation energies to 0.3% of their mean in the wider gaps, and to 0.5% in the narrower. In one more it ended in another electronic state, and was 55% higher. A barrier that rests on an extended curve is rough. Searching 61 defects again, with three times the random moves, found a lower state at 7 of their 183 stable charges (4%).", "definitions": "Q is the mass-weighted distance along the straight line from the higher charge's minimum (x = 0) to the lower's (x = 1). A charge's relaxation energy is its energy at the other's structure above its own minimum. Its phonon energy is from the cell's curvature along Q about that minimum, and its Huang–Rhys factor counts the phonons in its relaxation. A barrier on the curves is the least classical energy at which the two states meet, with the carrier at its band's edge. Tunnelling or a crossing off the line can make a real activation energy far lower, and a repulsive centre's field adds to it. Marcus's is (released − λ)²/4λ, for the mean relaxation energy λ, where the two are within twofold. A capture is inverted if it releases more than the final charge's relaxation energy. Light's energies are vertical ones, between the level and that band's edge. They're given where they lie in the gap and both charges keep the carrier on the defect, and don't show that it glows. A width is at half height, for a Gaussian. It takes one vibration along the line for all those in the cell, and so is narrower than they would give wherever soft and stiff ones both take part. A cross-section is for direct capture by many phonons alone, into one final structure, and is the coefficient over √(3kT/m), with the density-of-states mass. It leaves out capture through excited or hydrogen-like states, other vibrations, Auger capture and light, so a real one can be far larger. The carrier is taken to be in its band, though many oxides trap holes by themselves. A host's atom between the sites, with an empty site beside it, has sometimes just swung aside by about 1 Å, with its bonds whole. A small v is a vacancy.", "notes_with_values_in_HSE06_unless_they_name_another_method": ["In this host HSE06 traps a hole with no defect, about 0.11 eV from its band's edge. So a defect binds one only by as much as its level is deeper than that."], "band_gap_eV": {"HSE06": 5.72, "DD-r²SCAN": 6.58, "HISS": 6.58, "r²SCAN": 4.59}, "level_above_valence_band_eV": {"HSE06": 3.73, "DD-r²SCAN": 4.04, "HISS": 3.9, "r²SCAN": 3.3}, "distance_between_the_minima_u½Å": {"HSE06": 1.51, "DD-r²SCAN": 1.55, "HISS": 1.52, "r²SCAN": 1.44}, "longest_move_of_an_atom_Å": {"HSE06": 0.13, "DD-r²SCAN": 0.14, "HISS": 0.14, "r²SCAN": 0.13}, "part_of_each_relaxation_energy_from_ions_beyond_the_cell_eV": 0.28, "states": [{"charge": 0, "net_spin_μB": 0, "structure_in_HSE06": "One Sn lies on a 7-fold site of Hf, with 7 O at 2.01 to 2.45 Å. One Ti lies on a 7-fold site of Hf, with 7 O at 1.87 to 2.32 Å. Those two atoms are 3.20 Å apart.", "relaxation_energy_eV": {"HSE06": 0.99, "DD-r²SCAN": 1.03, "HISS": 1.09, "r²SCAN": 0.88}, "phonon_energy_meV": {"HSE06": 53, "DD-r²SCAN": 53, "HISS": 56, "r²SCAN": 51}, "Huang_Rhys_factor": {"HSE06": 17.0, "DD-r²SCAN": 17.0, "HISS": 18.0, "r²SCAN": 15.0}}, {"charge": -1, "net_spin_μB": 1, "structure_in_HSE06": "One Sn lies on a 7-fold site of Hf, with 7 O at 2.01 to 2.49 Å. One Ti lies on a 7-fold site of Hf, with 7 O at 2.01 to 2.28 Å. Those two atoms are 3.18 Å apart.", "relaxation_energy_eV": {"HSE06": 1.02, "DD-r²SCAN": 1.06, "HISS": 1.13, "r²SCAN": 0.84}, "phonon_energy_meV": {"HSE06": 51, "DD-r²SCAN": 51, "HISS": 54, "r²SCAN": 48}, "Huang_Rhys_factor": {"HSE06": 18.0, "DD-r²SCAN": 19.0, "HISS": 19.0, "r²SCAN": 15.0}}], "electron_capture": {"reaction": "Sn_Hf–Ti_Hf(0) + e⁻ → Sn_Hf–Ti_Hf(-1)", "centre": "neutral", "energy_released_eV": {"HSE06": 1.99, "DD-r²SCAN": 2.54, "HISS": 2.67, "r²SCAN": 1.28}, "barrier_rests_on_an_extended_curve_in": "HSE06", "barrier_on_the_curves_eV": {"r²SCAN": 0.07}, "Marcus's_barrier_eV": {"HSE06": 0.24, "DD-r²SCAN": 0.53, "HISS": 0.55, "r²SCAN": 0.05}, "emitted_light_eV": {"HSE06": 0.97, "DD-r²SCAN": 1.48, "HISS": 1.54, "r²SCAN": 0.44}, "its_width_at_0_K_eV": {"HSE06": 0.59, "DD-r²SCAN": 0.6, "HISS": 0.63}, "absorbed_light_that_frees_the_carrier_eV": {"HSE06": 2.98, "DD-r²SCAN": 3.57, "HISS": 3.76, "r²SCAN": 2.16}, "direct_multiphonon_cross_section_at_300_K_cm²": {"HSE06": 1.4e-17, "DD-r²SCAN": 8.7e-20, "HISS": 8.7e-20, "r²SCAN": 4.4e-16}, "its_range_among_the_hybrids_in_decades": 2.2, "in_HSE06": {"coupling_eV_per_u½Å": 0.017, "coupling_taken_at": "Sn_Hf–Ti_Hf(-1)", "Sommerfeld_factor_at_300_K": 1.0, "coefficient_at_300_K_cm³_per_s": 1.3e-10, "cross_section_cm²": {"150 K": 1.1e-17, "450 K": 2.5e-17}, "its_activation_energy_near_300_K_eV": 0.03}}, "hole_capture": {"reaction": "Sn_Hf–Ti_Hf(-1) + h⁺ → Sn_Hf–Ti_Hf(0)", "centre": "attractive", "energy_released_eV": {"HSE06": 3.73, "DD-r²SCAN": 4.04, "HISS": 3.9, "r²SCAN": 3.3}, "barrier_on_the_curves_eV": {"DD-r²SCAN": "over 2.5"}, "Marcus's_barrier_eV": {"HSE06": 1.86, "DD-r²SCAN": 2.14, "HISS": 1.76, "r²SCAN": 1.74}, "emitted_light_eV": {"HSE06": 2.74, "DD-r²SCAN": 3.01, "HISS": 2.81, "r²SCAN": 2.42}, "its_width_at_0_K_eV": {"HSE06": 0.56, "DD-r²SCAN": 0.57, "HISS": 0.6, "r²SCAN": 0.53}, "absorbed_light_that_frees_the_carrier_eV": {"HSE06": 4.75, "DD-r²SCAN": 5.1, "HISS": 5.03, "r²SCAN": 4.14}, "doubts_on_the_cross_section": "In HSE06 the capture releases over three times its relaxation energy, where one vibration gives far too little, and other routes usually take over. An attractive centre often captures much faster through its hydrogen-like states.", "direct_multiphonon_cross_section_at_300_K_cm²": {"HSE06": "under 1e-24", "DD-r²SCAN": "under 1e-24", "HISS": "under 1e-24", "r²SCAN": "under 1e-24"}, "in_HSE06": {"coupling_eV_per_u½Å": 0.0091, "coupling_taken_at": "Sn_Hf–Ti_Hf(0)", "Sommerfeld_factor_at_300_K": 15.0}}, "agreement_between_methods": {"the_level_lies": {"in the gap's upper half": "HSE06, DD-r²SCAN, HISS and r²SCAN"}, "the_lower_barrier_on_the_curves_is": {"the electron's": "HSE06, DD-r²SCAN, HISS and r²SCAN"}, "the_electron's_capture_is": {"inverted": "HSE06, DD-r²SCAN, HISS and r²SCAN"}, "the_hole's_capture_is": {"inverted": "HSE06, DD-r²SCAN, HISS and r²SCAN"}, "range_of_λ_among_the_hybrids_as_percent_of_its_mean": 10}, "atoms_in_HSE06": {"orbital_that_takes_the_carrier": "By Löwdin's projections at x = 0.5 and one k-point, which can make like atoms differ, it has 85% on Ti1 (mostly d), and 1% on the half of the atoms that is furthest from the defect.", "bonds_and_near_distances_that_change_most_Å_from_0_to_-1": ["O1–Ti1 1.872 → 2.014", "O2–Ti1 1.923 → 2.034", "O5–Ti1 2.079 → 2.185", "Hf2–O5 2.298 → 2.204", "O6–Ti1 2.088 → 2.179", "Hf1–O1 2.118 → 2.032"], "columns": "atom | place at x = 0, in Å from the defect's middle | move to x = 1, in Å | moments at x = 0 and 1, in μB | Bader charges likewise", "nearest_atoms": ["Sn1 | -1.18 0.22 -1.07 | 0.01 0.00 0.03 | 0.00 0.01 | 2.62 2.61", "Ti1 | 1.18 -0.22 1.07 | 0.05 0.03 -0.04 | 0.00 0.87 | 2.43 2.10", "O1 | 0.10 -1.59 1.74 | -0.03 -0.07 0.04 | 0.00 0.01 | -1.28 -1.34", "O2 | -0.38 0.88 0.81 | -0.07 0.06 -0.03 | 0.00 0.01 | -1.29 -1.33", "O3 | 0.53 -0.81 -0.76 | 0.01 -0.01 -0.05 | 0.00 0.00 | -1.29 -1.33", "O4 | -0.10 1.74 -1.86 | 0.00 0.00 -0.01 | 0.00 0.00 | -1.35 -1.35", "O5 | 1.85 1.23 2.40 | 0.02 0.08 0.07 | 0.00 0.01 | -1.37 -1.40", "O6 | 2.73 -1.24 0.12 | 0.10 -0.05 -0.08 | 0.00 0.01 | -1.37 -1.40", "O7 | -1.88 -1.14 -2.51 | 0.00 0.01 0.00 | 0.00 0.00 | -1.38 -1.38", "O8 | -2.72 1.35 -0.18 | -0.06 0.00 -0.02 | 0.00 0.00 | -1.39 -1.39", "O9 | -2.30 -1.28 0.07 | -0.01 -0.01 0.00 | 0.00 0.00 | -1.39 -1.39", "O10 | 2.36 -1.22 2.68 | 0.03 -0.01 0.01 | 0.00 0.01 | -1.38 -1.40", "O11 | 2.31 1.39 -0.17 | 0.01 0.00 0.00 | 0.00 0.01 | -1.39 -1.40", "O12 | -2.42 1.37 -2.84 | -0.01 0.01 -0.01 | 0.00 0.00 | -1.39 -1.39", "Hf1 | -1.66 -2.75 1.48 | 0.03 0.01 0.02 | 0.00 0.00 | 2.77 2.76", "Hf2 | 0.79 2.85 3.64 | 0.01 0.00 0.00 | 0.00 0.00 | 2.77 2.77"]}, "curves_in_HSE06": {"columns": "x | Q in u½Å | the cell's energy in eV above its own minimum, of Sn_Hf–Ti_Hf(0) | of Sn_Hf–Ti_Hf(-1). Brackets mark a point that the curve leaves out, as one charge's electrons are changing their state there or before it, and a dash one that wasn't obtained.", "points": ["-1.69 | -2.54 | 2.625 | –", "-1.27 | -1.92 | 1.420 | –", "-0.86 | -1.29 | 0.617 | (2.478)", "-0.43 | -0.65 | 0.151 | 1.533", "0.00 | 0.00 | 0.000 | 0.732", "0.25 | 0.38 | 0.047 | 0.407", "0.50 | 0.75 | 0.183 | 0.179", "0.75 | 1.13 | 0.405 | 0.044", "1.00 | 1.51 | 0.706 | 0.000", "1.44 | 2.17 | 1.429 | 0.136", "1.94 | 2.91 | 2.493 | 0.595", "2.44 | 3.68 | 3.864 | 1.397", "2.97 | 4.48 | 5.606 | 2.599"]}, "host_crystal": {"primitive_cell_Å": ["5.1136 0.0000 -0.0068", "0.0000 5.1816 0.0000", "-0.8647 0.0000 5.2237"], "supercell_matrix": [[-1, 2, -1], [1, 2, 1], [2, -1, -1]], "nearest_image_Å": 12.4, "means_over_directions_in_r²SCAN": {"optical_permittivity": 4.55, "static_permittivity": 17.6, "mean_longitudinal_optical_phonon_meV": 83}, "masses_of_one_band_and_valley_in_HSE06": {"electron": {"density_of_states": 1.6, "harmonic_mean": 1.3}, "hole": {"density_of_states": 3.1, "harmonic_mean": 2.7}}}, "run_times": ["HSE06 relaxation and search for lower electronic states in our DFT code, 3 runs (144 atoms): 33 to 51 s each on one H100.", "HSE06 in our DFT code: both charges' relaxations, the points of both curves, and the searches for lower electronic states (144 atoms): 307 s on one H100.", "HSE06 relaxation of the perfect supercell, and band edges in the primitive cell, in our DFT code (144 atoms): 19 s on one H200.", "HSE06 electron–phonon couplings with the band edges in our DFT code (144 atoms): 207 s on one H100.", "DD-r²SCAN in our DFT code: both charges' relaxations, the points of both curves, and the searches for lower electronic states (144 atoms): 365 s on one H100.", "DD-r²SCAN relaxation of the perfect supercell, and band edges in the primitive cell, in our DFT code (144 atoms): 17 s on one H200.", "HISS in our DFT code: both charges' relaxations, the points of both curves, and the searches for lower electronic states (144 atoms): 397 s on one H100.", "HISS relaxation of the perfect supercell, and band edges in the primitive cell, in our DFT code (144 atoms): 49 s on one H200.", "r²SCAN in our DFT code: both charges' relaxations, the points of both curves, and the searches for lower electronic states (144 atoms): 1,663 s on 32 vCPUs (AMD EPYC 9755).", "r²SCAN relaxation of the perfect supercell, and band edges in the primitive cell, in our DFT code (144 atoms): 20 s on 32 vCPUs (AMD EPYC)."]}